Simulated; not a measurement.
{"formula": "CsAuCl3", "space_group": "I4/mmm", "property": "infrared spectrum", "method": {"name": "r²SCAN+rVV10, from the harmonic vibrations at Γ and the Born charges, with the response to a field in r²SCAN", "program": "dft", "known_error": "In our tests of r²SCAN on 200 measured infrared and Raman lines of 41 crystals, half of the frequencies were within 1.6% and nine in ten within 7%, soft ones worst, but no intensity was compared with a measurement."}, "notes": ["By symmetry, the optical modes are 2A1g + 2B1g + B2g + 3Eg, seen in Raman spectra alone; 4A2u + 5Eu, seen in infrared spectra alone; and A2g + B1u, seen in neither.", "Only a few kinds of bond are examined in naming a mode's motion, so it may also stretch others.", "The lines are at their harmonic, transverse frequencies. Stability away from Γ wasn't calculated. Intensities are areas, averaged over directions and for a mole of the formula as it's written. A relative one has the largest as 100, and is null where symmetry forbids the line. Brackets give the direction of the field that is absorbed. Only the main shares of the kinetic energy are given.", "The values leave out spin–orbit coupling."], "caution": "The crystal's structure or ground state is in some doubt; see the notes after the results.", "values": {"infrared_active_lines": 9, "strongest_line_cm-1": 327, "its_intensity_km_per_mol": 89.2, "total_intensity_km_per_mol": 313, "highest_polar_longitudinal_frequency_cm-1": 340, "lines": [{"frequency_cm-1": 44, "symmetry": "Eg", "relative_intensity": null, "raman_active": true, "kinetic_energy": "Cs 93%"}, {"frequency_cm-1": 45, "symmetry": "B1g", "relative_intensity": null, "raman_active": true, "kinetic_energy": "Cs 99%"}, {"frequency_cm-1": 47, "symmetry": "A2u (∥ c)", "relative_intensity": 16, "raman_active": false, "kinetic_energy": "Cs 67%, Au 26%"}, {"frequency_cm-1": 49, "symmetry": "Eu (⊥ c)", "relative_intensity": 36, "raman_active": false, "kinetic_energy": "Cs 67%, Au 28%"}, {"frequency_cm-1": 58, "symmetry": "A2g", "relative_intensity": null, "raman_active": false, "kinetic_energy": "Cl 100%"}, {"frequency_cm-1": 60, "symmetry": "Eg", "relative_intensity": null, "raman_active": true, "kinetic_energy": "Cl 98%"}, {"frequency_cm-1": 69, "symmetry": "Eu (⊥ c)", "relative_intensity": 39, "raman_active": false, "kinetic_energy": "Au 75%, Cl 25%"}, {"frequency_cm-1": 77, "symmetry": "A2u (∥ c)", "relative_intensity": 0, "raman_active": false, "kinetic_energy": "Au 81%, Cl 17%"}, {"frequency_cm-1": 103, "symmetry": "Eg", "relative_intensity": null, "raman_active": true, "kinetic_energy": "Cl 95%"}, {"frequency_cm-1": 112, "symmetry": "B1u", "relative_intensity": null, "raman_active": false, "kinetic_energy": "Cl 100%"}, {"frequency_cm-1": 120, "symmetry": "Eu (⊥ c)", "relative_intensity": 48, "raman_active": false, "kinetic_energy": "Cl 86%"}, {"frequency_cm-1": 136, "symmetry": "A2u (∥ c)", "relative_intensity": 26, "raman_active": false, "kinetic_energy": "Cl 74%, Au 25%"}, {"frequency_cm-1": 156, "symmetry": "B1g", "relative_intensity": null, "raman_active": true, "kinetic_energy": "Cl 99%"}, {"frequency_cm-1": 159, "symmetry": "Eu (⊥ c)", "relative_intensity": 9, "raman_active": false, "kinetic_energy": "Cl 81%, Au 19%"}, {"frequency_cm-1": 235, "symmetry": "B2g", "relative_intensity": null, "raman_active": true, "kinetic_energy": "Cl 100%", "motion": "stretches Au–Cl"}, {"frequency_cm-1": 265, "symmetry": "A1g", "relative_intensity": null, "raman_active": true, "kinetic_energy": "Cl 100%", "motion": "stretches Au–Cl"}, {"frequency_cm-1": 314, "symmetry": "A1g", "relative_intensity": null, "raman_active": true, "kinetic_energy": "Cl 100%", "motion": "stretches Au–Cl"}, {"frequency_cm-1": 327, "symmetry": "Eu (⊥ c)", "relative_intensity": 100, "raman_active": false, "kinetic_energy": "Cl 78%, Au 22%", "motion": "stretches Au–Cl"}, {"frequency_cm-1": 330, "symmetry": "A2u (∥ c)", "relative_intensity": 76, "raman_active": false, "kinetic_energy": "Cl 78%, Au 22%", "motion": "stretches Au–Cl"}]}, "structure": {"cell": {"a": 7.342, "c": 10.799}, "sites": [["Cs", "4d", 0, 0.5, 0.25], ["Au", "2a", 0, 0, 0], ["Au", "2b", 0, 0, 0.5], ["Cl", "4e", 0, 0, 0.2143], ["Cl", "8h", 0.2744, 0.2744, 0]], "relaxed_in": "r²SCAN+rVV10", "starting_structure": "a measured one from the Crystallography Open Database"}, "ground_state": {"method": "r²SCAN+rVV10", "program": "dft", "energy_above_hull_meV_per_atom": 0, "magnetic_order": "none"}, "notes_on_the_results": {"notes": ["The Born charges, as means over directions and each element's atoms, are 1.37 for Cs, 0.89 for Au and −0.76 for Cl. A line's dipole needn't follow from the mean Born charges, since their principal values run from −1.85 to 3.20 for Au and from −1.52 to −0.04 for Cl.", "The remaining notes are on the crystal's structure and ground state.", "In our tests on compounds of Rh, Ir, Pd, Pt or Au with oxygen or a halogen, so narrow a gap in r²SCAN+rVV10 was typically 45 to 65% narrower than HSE06's, which may itself be too wide."]}, "run_times": {"this_property": ["r²SCAN+rVV10 finite-difference Γ-point phonons with their ground state (10 atoms, 5×5×5 k-mesh): 52 s on 16 vCPUs (AMD EPYC).", "r²SCAN DFPT permittivity and Born charges with their ground state (10 atoms, 5×5×5 k-mesh, 14×14×14 k-mesh for the density and further k-points of its own for the field's response): 47 s on 16 vCPUs (AMD EPYC).", "Together these used 26 vCPU-minutes."]}}